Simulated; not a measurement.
{"formula": "La2NF", "space_group": "R-3m", "property": "optical response and colour of a metal", "method": {"name": "r²SCAN", "program": "dft", "known_error": "In our tests on 21 metals, its reflectance near 633 nm missed the measured one by 4 percentage points in the median, but by 19 to 28 in copper, TiN and AuAl₂, and in an earlier test by 38 in VN."}, "notes": ["The spectrum is that of independent particles, without local fields or spin–orbit coupling. The free electrons' damping isn't calculated, but taken as 0.1 eV. The transitions between bands are smeared by 0.1 eV, and their lifetimes, which would smooth peaks and dips, are left out.", "A reflectance is a flat surface's at normal incidence, and the colour is that of its mirror reflection in daylight. They and ε are means over polarisations. The film is free-standing and has that mean ε, and the sunlight is AM1.5G. The sphere is far smaller than the wavelength, and a value for a range is a mean over photon energy.", "r²SCAN misplaces the f levels of La, so the transitions from or to them are unreliable.", "The lowest plasmon is taken as the first energy at which ε₁ rises through zero with an ε₂ under 2, or under 5 if that zero is sharp. The strongest peak of energy loss can lie far higher."], "structure": {"cell": {"a": 3.684, "c": 18.701}, "sites": [["La", "6c", 0, 0, 0.2597], ["N", "3a", 0, 0, 0], ["F", "3b", 0, 0, 0.5]], "relaxed_in": "r²SCAN", "starting_structure": "a calculated one, made by putting other elements into a structure from the Materials Project or the Crystallography Open Database and relaxing it with the learned potential PET-OMat"}, "values": {"unscreened_plasma_energy_of_free_electrons_eV": 4.21, "least_unscreened_plasma_energy_over_polarisations_eV": 2.63, "polarisation_of_plasmon_and_onset": "across c", "lowest_plasmon_eV": 2.68, "interband_onset_eV": null, "width_of_clear_window_above_plasmon_eV": 0.0, "reflectance_percent": {"450 nm": 15, "550 nm": 63, "633 nm": 68, "650 nm": 69}, "permittivity_at_633_nm": {"ε1": -7.0, "ε2": 5.2}, "interband_ε2": {"0.5 eV": 23, "0.75 eV": 37, "1 eV": 35, "1.25 eV": 18, "1.5 eV": 9.8, "2 eV": 4.6, "3 eV": 2.3, "5 eV": 5.8}, "plasmonic_quality_−ε1/ε2_at_633_nm": 1.4, "colour_CIELAB": {"L*": 82, "a*": -9, "b*": 49, "C*": 50}, "sunlight_absorbed_by_an_opaque_piece_percent": 38, "daylight_through_a_10_nm_film_percent": 68, "width_of_hyperbolic_range_eV": 0.06, "absorption_of_a_small_sphere_in_water_um2_per_um3": {"400 to 700 nm": 46, "700 to 1350 nm": 6.4}, "mean_interband_ε2_from_800_to_2500_nm": 26}, "ground_state": {"method": "r²SCAN", "program": "dft", "energy_above_hull_meV_per_atom": 60, "magnetic_order": "none"}, "notes_on_the_results": {"notes": ["The free electrons' plasma energy is 4.21 eV (4.8 across c and 2.6 along c). The plasmon is given for light polarised across c, where the crystal conducts best. With the transitions between bands, the lowest plasmon lies at 2.68 eV, where that polarisation's ε₁ rises through zero and ε₂, with the free electrons' part, is 1.9. By axis, the lowest plasmons are: 2.68 eV across c and 2.73 eV (a zero at 0.41 eV is too damped) along c.", "Up to 8 eV, the mean ε₂ of the transitions between bands has local peaks of 36 at 0.8 eV and 8.5 at 5.3 eV. For light polarised across c, the ε₂ of the transitions between bands is already over 1 at 0.3 eV, the lowest energy that is looked at, so no onset is given. It is over 1 at the plasmon, so no clear window, in which it would stay under 1, opens there.", "At 633 nm, depending on the polarisation, it reflects 67% across c and 70% along c, a contrast of 2 points by the unrounded values.", "Between 0.5 and 5 eV, a small sphere of it in water absorbs with its most prominent peak at 2.37 eV, where its cross-section for each volume is 101 μm² per μm³ and ε is −2.8 + 2.3i for the polarisation that absorbs most. The sphere's plasmon needs ε₁ near −3.5 and a small ε₂.", "From 0.51 eV to 0.57 eV the crystal is hyperbolic: ε₁ is negative for one polarisation and positive for another, and in both larger in size than ε₂. The loss matters least at 0.54 eV, where ε is −56 + 46i across c and 19 + 15i along c. Its lower end is set by the positive ε₁, and just beyond it ε is 14 + 14i along c. Its upper end is set by the negative ε₁, and just beyond it ε is −45 + 46i across c."]}, "run_times": {"this_property": ["r²SCAN single point with independent-particle optics (4 atoms, 864 k-points, 65 bands, k·p interpolation between the k-points): 19 s on 4 vCPUs (Intel Xeon 6975P-C)."]}}